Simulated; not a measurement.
{"formula": "OsO2F3", "space_group": "P2_1/c", "property": "Bader charges", "method": {"name": "r²SCAN+rVV10, with Bader's analysis of the density", "program": "our DFT code", "known_error": "In our tests on over 100 crystals, our DFT code's and VASP's mean charges of an element differed by 0.01 e in the median, and by about 0.3 e at most, in perchlorates, where our DFT code's match a calculation with all the electrons."}, "notes": ["Sites are numbered by element in the order of the structure's list, and are given only where an element's atoms differ by 0.05 e or more.", "A Bader charge is not an oxidation state: in a salt it's usually smaller, and in an alloy it also counts how the atoms share the space.", "Our own script averages the atoms' charges, and gives any maximum of the density on a bond between two like atoms of a non-metal or metalloid to those atoms.", "The values leave out spin–orbit coupling."], "caution": "The crystal's structure or ground state is in some doubt; see the notes after the results.", "structure": {"cell": {"a": 5.327, "b": 9.781, "c": 12.087, "beta": 99.85}, "sites": [["Os", "4e", 0.0305, 0.2447, 0.4956], ["Os", "4e", 0.3527, 0.5089, 0.2246], ["O", "4e", 0.2751, 0.1632, 0.4595], ["O", "4e", 0.4017, 0.0743, 0.848], ["O", "4e", 0.491, 0.6618, 0.2541], ["O", "4e", 0.4467, 0.5687, 0.8493], ["F", "4e", 0.0193, 0.565, 0.2325], ["F", "4e", 0.0925, 0.6634, 0.638], ["F", "4e", 0.1107, 0.1587, 0.6504], ["F", "4e", 0.1885, 0.0942, 0.0528], ["F", "4e", 0.1982, 0.5851, 0.0576], ["F", "4e", 0.2597, 0.7023, 0.449]], "relaxed_in": "r²SCAN+rVV10", "starting_structure": "a calculated one from the Materials Project"}, "values": {"mean_charges_e": {"Os": 2.9, "O": -0.57, "F": -0.59}, "charges_of_unlike_sites_e": {"Os1": 2.81, "Os2": 2.98, "F1": -0.56, "F2": -0.55, "F3": -0.65, "F4": -0.54, "F5": -0.65, "F6": -0.56}, "mean_basin_volumes_Å3": {"Os": 9.8, "O": 14.1, "F": 13.2}}, "ground_state": {"method": "r²SCAN+rVV10", "program": "our DFT code", "energy_above_hull_meV_per_atom": 22, "magnetic_order": "none"}, "notes_on_the_results": {"notes": ["The remaining notes are on the crystal's structure and ground state.", "In our tests on crystals of molecules, so narrow a gap in r²SCAN+rVV10 was typically 25 to 40% narrower than HSE06's."]}, "run_times": {"this_property": ["Our DFT code, r²SCAN+rVV10 single point with Bader charges (48 atoms, 72 k-points): 28 s on 16 vCPUs (AMD EPYC)."]}}